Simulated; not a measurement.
{"formula": "BaPt4Sn2", "space_group": "I4/mcm", "property": "relaxed structure and formation energy", "method": {"name": "r²SCAN", "program": "our DFT code", "known_error": "On alloys and other crystals with few anions or none in our tests, it missed measured formation enthalpies by 0.05 eV per atom and volumes by 1.5% on average. Its competing phases and elements may have used any of our builds. Put on one zero, their energies agreed within 0.13 meV per atom in nine of ten, but about one magnetic run in fifty ended in another state."}, "notes": ["A learned potential took the relaxation's first steps, and DFT finished it. No distortion of lower symmetry was looked for, except any that an order of spins or orbitals brings, so the crystal may be unstable against one.", "The values with spin–orbit coupling rest on a further run, with no atom moved. All the others leave it out. In our tests on six compounds, our DFT code and VASP differed by 0.01 eV per atom on average in the coupling's effect on the formation energy.", "The hull is built from a list of measured and predicted phases of these elements, in the same method. Most of those were relaxed by a learned potential and then loosely by DFT, which in a few left the potential's cell as it was.", "In our tests the cohesive energies of 22 transition metals missed by 0.4 eV per atom on average, and a compound carries its elements' errors in proportion.", "The states at the Fermi level are averaged over about 0.1 eV.", "The formation energy is relative to bcc Ba, fcc Pt and grey Sn.", "Our list of phases has no other structure of this formula, so none was compared.", "r²SCAN puts grey tin, the reference for Sn, about 0.1 eV per atom too far below white tin, the metal (against the real difference in Mehl et al., arXiv:2010.07168). So a metal's formation energy can be about 0.1 eV too high for each Sn atom, as our fit to measured intermetallics also finds, with a wide scatter. That changes its energy above the hull only where elemental Sn is a competing phase."], "structure": {"cell": {"a": 8.403, "c": 8.382}, "sites": [["Ba", "4a", 0, 0, 0.25], ["Pt", "16l", 0.1479, 0.6479, 0.1629], ["Sn", "8h", 0.3518, 0.8518, 0]], "relaxed_in": "r²SCAN", "before_relaxation": {"source": "a calculated one from the Alexandria database", "space_group": "I4/mcm", "cell": {"a": 8.459, "c": 8.479}, "sites": [["Ba", "4a", 0, 0, 0.25], ["Pt", "16l", 0.1474, 0.6474, 0.1627], ["Sn", "8h", 0.3513, 0.8513, 0]]}}, "values": {"formation_energy_eV_per_atom": -0.627, "energy_above_hull_meV_per_atom": 90, "cohesive_energy_eV_per_atom": 5.1, "band_gap_eV": 0.0, "states_at_fermi_level_per_eV_per_atom": 0.43, "unenhanced_sommerfeld_coefficient_mJ_per_K2_per_mol_of_atoms": 1.02, "density_g_per_cm3": 12.96, "volume_Å3_per_atom": 21.14, "magnetic_order": "none", "formation_energy_with_spin_orbit_eV_per_atom": -0.587, "band_gap_with_spin_orbit_eV": 0.0, "states_at_fermi_level_with_spin_orbit_per_eV_per_atom": 0.47, "dimensions_of_bonding": 3, "is_polar": false, "nearest_neighbours_Å": {"Pt–Pt": 2.73, "Pt–Sn": 2.78, "Ba–Pt": 3.29}, "neighbours": {"Ba": "8 Pt at 3.29 Å, 8 Sn at 3.83 Å and 2 Ba at 4.19 Å", "Pt": "4 Pt (1 at 2.73, 1 at 2.83 and 2 at 2.88 Å), 4 Sn (1 at 2.78, 1 at 2.83 and 2 at 2.84 Å) and 2 Ba at 3.29 Å", "Sn": "8 Pt (2 at 2.78, 2 at 2.83 and 4 at 2.84 Å), 1 Sn at 3.52 Å and 4 Ba at 3.83 Å"}, "lowest_mixture_of_other_formulas": [{"formula": "PtSn", "space_group": "P6_3/mmc", "share_of_atoms": 0.571, "formation_energy_eV_per_atom": -0.607, "structure_is_from": "the Materials Project"}, {"formula": "BaPt2", "space_group": "Fd-3m", "share_of_atoms": 0.429, "formation_energy_eV_per_atom": -0.863, "structure_is_from": "the Materials Project"}], "energy_above_that_mixture_meV_per_atom": 90}, "notes_on_the_results": {"notes": ["No lower state came from starting with parallel spins."]}, "run_times": {"relaxation_and_ground_state": ["The learned potential PET-MAD, first guess at the structure, which DFT may not use (14 atoms): 11 s on 4 vCPUs (Intel Xeon).", "Our DFT code, r²SCAN single point, 5 runs (14 atoms): from 17 s (5×5×5 k-mesh, light settings) to 41 s (7×7×7 k-mesh) on 4 vCPUs (Intel Xeon), summing to 2.3 min.", "Our DFT code, r²SCAN relaxation, 2 runs (14 atoms): 17 s (5×5×5 k-mesh, 8 steps) and 25 s (7×7×7 k-mesh, 5 steps) on 16 vCPUs (Intel Xeon).", "Our DFT code, r²SCAN single point with band energies (14 atoms, 192 k-points, bands at 95 k-points): 26 s on 16 vCPUs (Intel Xeon).", "Our DFT code, r²SCAN single point with density of states (14 atoms, 4×4×4 k-mesh, 8×8×8 k-mesh for the density of states): 17 s on 16 vCPUs (Intel Xeon).", "Our DFT code, r²SCAN+SOC single point with density of states (14 atoms, 4×4×4 k-mesh, 8×8×8 k-mesh for the density of states): 29 s on 16 vCPUs (Intel Xeon).", "Together these used 40 vCPU-minutes."]}}